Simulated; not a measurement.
{"formula": "SnO2", "space_group": "P4_2/mnm", "property": "effective masses", "method": {"name": "r²SCAN without spin–orbit coupling or phonons, as the bare bands' conductivity masses, averaged over each edge's carriers at 300 K", "program": "The DFT code and BoltzTraP2 26.3.1", "known_error": "In our tests against HSE06 with spin–orbit coupling, r²SCAN's mean masses were 8% off for the electrons of 12 semiconductors and 13% off for the holes of nine, which were mostly too light."}, "notes": ["A carrier's mass is the harmonic mean over directions.", "The distance to the next band is the least at one k-point, among the states within 0.1 eV of the edge.", "The remaining notes are on the crystal's structure and ground state.", "The gap of an oxide of Zn, Cd, In or tetravalent Sn in r²SCAN is often half the real one."], "structure": {"cell": {"a": 4.76, "c": 3.201}, "sites": [["Sn", "2a", 0, 0, 0], ["O", "4f", 0.3059, 0.3059, 0]], "relaxed_in": "r²SCAN", "starting_structure": "a measured one from the Crystallography Open Database"}, "values": {"electron_mass_mₑ": 0.22, "electron_masses_by_direction_mₑ": {"in the ab plane": 0.24, "along c": 0.2}, "electron_density_of_states_mass_mₑ": 0.22, "effective_density_of_conduction_states_at_300_K_per_cm3": 2.6e+18, "conduction_bottom_at": "Γ", "distance_to_the_next_conduction_band_eV": 4.9, "hole_mass_mₑ": 1.6, "hole_masses_by_direction_mₑ": {"in the ab plane": 1.4, "along c": 1.9}, "hole_density_of_states_mass_mₑ": 1.5, "effective_density_of_valence_states_at_300_K_per_cm3": 4.7e+19, "valence_top_at": "Γ", "distance_to_the_next_valence_band_eV": 0.63}, "measured": ["The measured electron mass is 0.234 mₑ, along c, the longitudinal mass, by cyclotron resonance (Button et al., Physical Review B, 1971).", "The measured electron mass is 0.299 mₑ, in the basal plane, the transverse mass, by cyclotron resonance (Button et al., Physical Review B, 1971).", "Measured: electron mass 0.3 m_e (density-of-states).", "Measured: electron mass 0.3 m_e (single crystal, in the basal plane).", "Measured: electron mass 0.299 m_e (rutile, single crystal, 7e+15 carriers per cm³, in the basal plane).", "Measured: electron mass 0.23 m_e (along c)."], "ground_state": {"method": "r²SCAN", "program": "dft", "energy_above_hull_meV_per_atom": 0, "magnetic_order": "none"}, "run_times": {"this_property": ["r²SCAN single point with band energies, 6 runs (6 atoms, 175 k-points): from 4 s (bands at 51 k-points) to 15 s (bands at 320 k-points) on 4 vCPUs, summing to 44 s.", "BoltzTraP2, band interpolation and Boltzmann transport (6 atoms, 2 bands, 209 irreducible k-points): 21 s on 4 vCPUs (AMD EPYC).", "Together these used 4.3 vCPU-minutes."]}}